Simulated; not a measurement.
{"title": "Ligand's substitution by a radical, on β-Si₃N₄(0001) with 6.0 NH₂ and 6.0 NH per nm²: first SiCl₄ binds at N–H and loses Cl as HCl; and in this step the radical NH₂ replaces the grafted group's Cl, which leaves as a radical", "sort": "ligand's substitution by a radical", "process": "Steps of this sort occur in a plasma's half-cycle of atomic layer deposition. These molecules and this surface are one of many combinations that were calculated for comparison, and need not be a working process.", "equation": "N–SiCl₃* + NH₂ → N–SiCl₂(NH₂)* + Cl", "notation": "A star marks what is bound to the surface. The atoms before a grafted atom count the surface's hydrogens that its ligands have taken, and it may be bonded to more.", "surface": "β-Si₃N₄(0001) with 6.0 NH₂ and 6.0 NH per nm², carrying the product of N–H* + SiCl₄ → N–SiCl₃* + HCl. Its Si atom is bonded to one NH of the face's own", "molecules": ["SiCl₄, silicon tetrachloride", "NH₂, amino radical"], "series": [{"series": "on β-Si₃N₄(0001) with 6.0 NH₂ and 6.0 NH per nm²: first a precursor of Si binds at N–H and loses Cl as HCl; and in this step the radical NH₂ replaces the grafted group's Cl, which leaves as a radical", "what_changes": "the rest of the precursor", "here": "SiCl₄"}, {"series": "on β-Si₃N₄(0001) with 6.0 NH₂ and 6.0 NH per nm²: first SiCl₄ binds at N–H and loses Cl as HCl; and in this step the radical R replaces the grafted group's Cl, which leaves as a radical", "what_changes": "the radical R", "here": "NH₂"}], "method": {"slab": "The slab was cut from the bulk crystal, with five atomic planes. Its lowest layers are held at the bulk's places, and their cut bonds are capped with H. Its top was annealed with the learned potential PET-MAD-S 1.6, and r²SCAN+rVV10 then chose among several forms. The cell has r²SCAN+rVV10's own lattice constants. The crystal's own narrow channels run straight through the slab, to its held back. For this record DFT relaxed all but the 60 held atoms of the slab's 162 (Si₄₆N₆₉H₄₄Cl₃), in a periodic cell of 13.16 by 13.16 Å at 120° (1.50 nm²) that is 27.5 Å high.", "dft": "Plane-wave PAW DFT in our DFT code, with a cutoff of 510 eV (around which the plane waves fade out), the Γ point alone, Gaussian smearing of 0.01 eV and a dipole correction. Each gas is one molecule in a box, at the same cutoff. Structures were converged on r²SCAN+rVV10's own forces, to 0.03 eV/Å unless a doubt says otherwise, by our optimiser, in which a learned potential only chooses the next point. Each energy is then a single point with a search for lower electronic states, magnetic ones included. The values in HSE06-D3(BJ), rev-vdW-DF2 and RPBE are such single points on r²SCAN+rVV10's structures, and not those methods' own minima or saddles. RPBE has no dispersion term, so can put a state that dispersion binds, as it does a large adsorbed molecule, far too high.", "search": "Paths were searched with the potential PET-MAD (PET-MAD-S 1.6, learned from r²SCAN without spin), with D3(BJ) added. From 3 choices of reacting atoms it relaxed 224 poses with the bonds half made, tried to climb from 34 of them to saddles, and drove the bonds from 20 other starts, and found 21 paths, repeats included. 4 of the lowest paths were then tried in DFT. Each saddle has a negative curvature in DFT, and was followed down on both sides. A lower path, or another reaction altogether, may exist. Any barrier between the gas and the path's start wasn't searched for in DFT.", "clusters": "A value “on a cluster” is the slab's in HSE06-D3(BJ), plus the named method's less HSE06-D3(BJ)'s on H4Cl3N2Si, which is cut from each structure around the reacting atoms, with H on its 1 cut bonds. A gas is its own cluster. Those runs are our DFT code's, all-electron and scalar-relativistic, with the functionals in x2c-TZVPPall with added diffuse functions, and with no counterpoise correction. CCSD(T) is on restricted Hartree–Fock orbitals, with a frozen core and frozen natural orbitals, in x2c-TZVPPall, and MP2 adds the step to x2c-QZVPPall with diffuse functions, without extrapolating. Whatever the cluster leaves out, such as most of a molecule's binding by dispersion, stays the hybrid's. As a test of the cut, the change from r²SCAN+rVV10 to HSE06-D3(BJ) in the barrier differs by 0.03 eV between cluster and slab, or 8% of that value.", "zero_point_terms": "They are harmonic, from the vibrations of 9 atoms at and around the reacting bonds, with all the others held. Each is for r²SCAN+rVV10's own states, and needn't suit a method whose value is between others.", "warnings": "The optimiser's points go through the program's interface for dynamics, which can warn of a trajectory's energy whenever the search jumps to an unrelated structure. A real change of electronic state at a given structure shows against its single point, and is then listed as a doubt."}, "known_errors": ["This sort of step hasn't been checked against measurements. Where 17 of our saddles' energies from the gas were set against experiments, mostly for small molecules on silicon and metals, r²SCAN+rVV10 was off by 0.38 eV on average (70% of their mean size), and too low in 16. On the same structures the error was 0.30 eV (55%) in rev-vdW-DF2, 0.28 eV (51%) in RPBE.", "In 97 random steps of this kind, searched with one potential, a second search with twice the tries found a path more than 0.1 eV lower, or one with no barrier, in 16, where barriers averaged 0.9 eV. Three slower ones hadn't ended, and neither search can find a mechanism that wasn't among its routes.", "On our structures, mostly of non-metals, VASP's single points repeated 133 of r²SCAN+rVV10's barriers to 0.008 eV on average (1% of their mean size), and 159 reaction energies to 0.012 eV (1%). A finer k-mesh moved such values by under 0.01 eV on average (under 1%), and by 0.17 eV at most.", "Energies are electronic ones, extrapolated to no smearing, with no zero-point, thermal or entropy terms and no spin–orbit coupling. They hold for this slab and coverage, and the slab's size wasn't varied for this case."], "doubts": ["Some of these results are doubtful; see the notes after them."], "reacting_bonds": {"site_and_mechanism": "at the grafted Si", "bonds_to_form": ["Si159–N163"], "bonds_to_break": ["Si159–Cl160"]}, "outcome": "Two saddles were found on the path. The path's largest rise is from the path's end to the products apart.", "values": [{"quantity": "barrier", "definition": "The energy of saddle 1 less that of the path's start. It's the path's largest rise from a minimum to a later saddle.", "eV": {"r²SCAN+rVV10": 0.35, "CCSD(T) on a cluster": 0.42, "HSE06-D3(BJ)": 0.38, "rev-vdW-DF2": 0.33, "RPBE": 0.56, "ωB97M-V on a cluster": 0.35}, "agreement": "The slab's 3 methods with dispersion span 0.05 eV, or 14% of r²SCAN+rVV10's value.", "zero_point_term_to_add_eV": {"r²SCAN+rVV10": 0.04}}, {"quantity": "saddle's energy from the gas", "definition": "The energy of saddle 1 less that of the reactants apart. It's negative where the saddle lies below the gas's level.", "eV": {"r²SCAN+rVV10": 0.01, "CCSD(T) on a cluster": 0.13, "HSE06-D3(BJ)": 0.08, "rev-vdW-DF2": -0.02, "RPBE": 0.5, "ωB97M-V on a cluster": 0.07}, "agreement": "The slab's 3 methods with dispersion lie on both sides of zero, and span 0.10 eV.", "zero_point_term_to_add_eV": {"r²SCAN+rVV10": 0.11}}, {"quantity": "reverse barrier", "definition": "The energy of saddle 1 less that of the path's end. It's the largest such rise on the way back from the path's end.", "eV": {"r²SCAN+rVV10": 1.26, "CCSD(T) on a cluster": null, "HSE06-D3(BJ)": 0.8, "rev-vdW-DF2": 1.56, "RPBE": 1.6, "ωB97M-V on a cluster": null}, "agreement": "The slab's 3 methods with dispersion span 0.76 eV, or 60% of r²SCAN+rVV10's value.", "zero_point_term_to_add_eV": {"r²SCAN+rVV10": -0.07}}, {"quantity": "largest rise", "definition": "Each method's own largest rise from one state to a later one, between the reactants and the products, among the states that it calculated. In r²SCAN+rVV10 it's from the path's end to the products apart.", "eV": {"r²SCAN+rVV10": 1.41, "CCSD(T) on a cluster": null, "HSE06-D3(BJ)": 0.81, "rev-vdW-DF2": 1.61, "RPBE": 1.21, "ωB97M-V on a cluster": null}, "agreement": "The slab's 3 methods with dispersion span 0.80 eV, or 57% of r²SCAN+rVV10's value.", "zero_point_term_to_add_eV": {"r²SCAN+rVV10": -0.01}}, {"quantity": "adsorption energy, with the surface already a radical", "definition": "The energy of intermediate 2 less that of the reactants apart. In that state the surface already has unpaired spins, so the gas isn't merely adsorbed. Only places near the reacting sites were searched.", "eV": {"r²SCAN+rVV10": -0.91, "CCSD(T) on a cluster": null, "HSE06-D3(BJ)": -0.32, "rev-vdW-DF2": -1.19, "RPBE": -0.54, "ωB97M-V on a cluster": null}, "agreement": "The slab's 3 methods with dispersion agree on the sign, and span 0.87 eV, or 96% of r²SCAN+rVV10's value. RPBE, without dispersion, has the same sign as r²SCAN+rVV10.", "zero_point_term_to_add_eV": {"r²SCAN+rVV10": 0.21}}, {"quantity": "reaction energy", "definition": "The energy of the products apart less that of the reactants apart. It's negative where the step releases energy. The surface after was relaxed from this path's end, and may not be in its lowest form.", "eV": {"r²SCAN+rVV10": 0.16, "CCSD(T) on a cluster": -0.03, "HSE06-D3(BJ)": 0.08, "rev-vdW-DF2": 0.03, "RPBE": 0.11, "ωB97M-V on a cluster": 0.01}, "agreement": "The slab's 3 methods with dispersion agree on the sign, and span 0.13 eV, or 81% of r²SCAN+rVV10's value. RPBE, without dispersion, has the same sign as r²SCAN+rVV10. CCSD(T) on a cluster has the opposite sign to r²SCAN+rVV10.", "zero_point_term_to_add_eV": {"r²SCAN+rVV10": 0.16}}, {"quantity": "reaction energy to the lowest product found", "definition": "The same equation's energy, to the lowest product of a separate search over sites and conformers, which a learned potential proposed and DFT relaxed. No path to that product was calculated. This case's series take this value. Its route or site, before it relaxed: at the grafted Si. In it Si159 is bonded to N134, N163, Cl162 and Cl160; N163 is bonded to H164, H165 and Si159.", "eV": {"r²SCAN+rVV10": 0.09, "HSE06-D3(BJ)": 0.02, "rev-vdW-DF2": -0.03, "RPBE": 0.05}, "agreement": "The slab's 3 methods with dispersion lie on both sides of zero, and span 0.12 eV. RPBE, without dispersion, has the same sign as r²SCAN+rVV10."}, {"quantity": "reaction energy before anything leaves", "definition": "The energy of the path's end less that of the reactants apart.", "eV": {"r²SCAN+rVV10": -1.25, "CCSD(T) on a cluster": null, "HSE06-D3(BJ)": -0.72, "rev-vdW-DF2": -1.58, "RPBE": -1.1, "ωB97M-V on a cluster": null}, "agreement": "The slab's 3 methods with dispersion agree on the sign, and span 0.86 eV, or 69% of r²SCAN+rVV10's value. RPBE, without dispersion, has the same sign as r²SCAN+rVV10.", "zero_point_term_to_add_eV": {"r²SCAN+rVV10": 0.18}}, {"quantity": "desorption energy of what leaves", "definition": "The energy of the products apart less that of the path's end. It includes the surface's relaxation afterwards, and no barrier to it was searched for.", "eV": {"r²SCAN+rVV10": 1.41, "CCSD(T) on a cluster": null, "HSE06-D3(BJ)": 0.81, "rev-vdW-DF2": 1.61, "RPBE": 1.21, "ωB97M-V on a cluster": null}, "agreement": "The slab's 3 methods with dispersion agree on the sign, and span 0.80 eV, or 57% of r²SCAN+rVV10's value. RPBE, without dispersion, has the same sign as r²SCAN+rVV10.", "zero_point_term_to_add_eV": {"r²SCAN+rVV10": -0.01}}], "rate_constants": {"about": "log₁₀ of rates in s⁻¹ over one saddle at one site, by harmonic transition-state theory. Each takes its method's energies, and r²SCAN+rVV10's quantum vibrations of the atoms that the zero-point terms cover, with those under 50 cm⁻¹ raised to that. The spread is that of the methods with dispersion. It isn't the whole error, since tunnelling, other paths, anharmonic motion and the other atoms' entropy are left out. None is given where a barrier is too low for the theory, or from a molecule that the method binds by under 3kT. They haven't been checked against measurements, and aren't rates of growth or etching.", "tables": [{"of": "From the gas over saddle 1. It's for a free site and an ideal gas at 1 Torr, and holds while adsorbed molecules mostly desorb again. None is given where they would mostly fill the site. The products lie above this saddle, so the whole step can be far slower.", "rates": [{"celsius": 100, "log10_per_second": {"r²SCAN+rVV10": 0.6, "CCSD(T) on a cluster": -1.0, "HSE06-D3(BJ)": -0.2, "rev-vdW-DF2": null, "RPBE": -6.0, "ωB97M-V on a cluster": -0.1}}, {"celsius": 200, "log10_per_second": {"r²SCAN+rVV10": 0.9, "CCSD(T) on a cluster": -0.4, "HSE06-D3(BJ)": 0.2, "rev-vdW-DF2": 1.2, "RPBE": -4.3, "ωB97M-V on a cluster": 0.4}, "spread_in_decades": 1.6}, {"celsius": 300, "log10_per_second": {"r²SCAN+rVV10": 1.1, "CCSD(T) on a cluster": 0.1, "HSE06-D3(BJ)": 0.6, "rev-vdW-DF2": 1.4, "RPBE": -3.1, "ωB97M-V on a cluster": 0.7}, "spread_in_decades": 1.3}, {"celsius": 400, "log10_per_second": {"r²SCAN+rVV10": 1.3, "CCSD(T) on a cluster": 0.4, "HSE06-D3(BJ)": 0.9, "rev-vdW-DF2": 1.6, "RPBE": -2.3, "ωB97M-V on a cluster": 0.9}, "spread_in_decades": 1.2}]}, {"of": "From the path's start over saddle 1. The molecule can desorb instead, so this doesn't rank gases by how readily they react. The products lie above this saddle, so the whole step can be far slower.", "rates": [{"celsius": 100, "log10_per_second": {"r²SCAN+rVV10": 6.2, "CCSD(T) on a cluster": 5.2, "HSE06-D3(BJ)": 5.8, "rev-vdW-DF2": 6.5, "RPBE": null, "ωB97M-V on a cluster": 6.1}, "spread_in_decades": 1.3}, {"celsius": 200, "log10_per_second": {"r²SCAN+rVV10": 7.3, "CCSD(T) on a cluster": 6.5, "HSE06-D3(BJ)": 7.0, "rev-vdW-DF2": 7.5, "RPBE": null, "ωB97M-V on a cluster": 7.2}, "spread_in_decades": 1.0}, {"celsius": 300, "log10_per_second": {"r²SCAN+rVV10": 7.9, "CCSD(T) on a cluster": 7.3, "HSE06-D3(BJ)": 7.7, "rev-vdW-DF2": 8.1, "RPBE": null, "ωB97M-V on a cluster": 7.9}, "spread_in_decades": 0.8}, {"celsius": 400, "log10_per_second": {"r²SCAN+rVV10": 8.4, "CCSD(T) on a cluster": 7.9, "HSE06-D3(BJ)": 8.2, "rev-vdW-DF2": 8.6, "RPBE": null, "ωB97M-V on a cluster": 8.4}, "spread_in_decades": 0.7}]}, {"of": "Backwards from the path's end over saddle 1. The molecule can desorb instead, so this doesn't rank gases by how readily they react.", "rates": [{"celsius": 100, "log10_per_second": {"r²SCAN+rVV10": -3.9, "HSE06-D3(BJ)": 2.3, "rev-vdW-DF2": -7.9, "RPBE": -8.5}, "spread_in_decades": 10.2}, {"celsius": 200, "log10_per_second": {"r²SCAN+rVV10": -0.5, "HSE06-D3(BJ)": 4.5, "rev-vdW-DF2": -3.6, "RPBE": -4.1}, "spread_in_decades": 8.1}, {"celsius": 300, "log10_per_second": {"r²SCAN+rVV10": 1.8, "HSE06-D3(BJ)": 5.9, "rev-vdW-DF2": -0.8, "RPBE": -1.2}, "spread_in_decades": 6.7}, {"celsius": 400, "log10_per_second": {"r²SCAN+rVV10": 3.4, "HSE06-D3(BJ)": 6.8, "rev-vdW-DF2": 1.2, "RPBE": 0.9}, "spread_in_decades": 5.6}]}]}, "notes": ["Where two minima follow each other on the path, the saddle between them wasn't located. They can differ in conformation or in bonding.", "In the potential, 5 of the 21 paths that were found reached the product with no saddle.", "CCSD(T) on a cluster gave no energy for intermediate 2, saddle 2 and the path's end. A closed shell or a doublet on the cluster can't stand for the slab's spin.", "HSE06-D3(BJ)'s values, and those on a cluster that build on them, are less sure, since the program warned of intermediate 2, saddle 2 and the path's end (gap may close).", "ωB97M-V on a cluster gave no energy for intermediate 2, saddle 2 and the path's end. A closed shell or a doublet on the cluster can't stand for the slab's spin."], "states": {"about": "All of these are r²SCAN+rVV10's, unless a key names another method. An atom's number is its place in the cell, and a bonded neighbour is any atom within about 1.3 times the sum of the covalent radii, which at a saddle can be a mere contact. Energies count from the surface before the step, with any arriving gas far away. An imaginary wavenumber is from DFT's curvature along a direction that the optimiser's model gave, so its size is a lower limit. Stiff vibrations are the harmonic ones above 1300 cm⁻¹, of the atoms around the reacting bonds alone. Atoms' moments are Hirshfeld's. A slab's gap and edges are those of the whole thin slab at its k-points, surface states and underside included, so they aren't the material's own. Where a molecule has no bound empty level, its LUMO is a state of its box. The dipole is the whole cell's, and is positive where its positive end is on top.", "in_order": [{"state": "the surface before the step", "is": "a minimum", "lengths_Å": {"Si159–Cl160": 2.05}, "stiff_vibrations_per_cm": [3002], "bonded_neighbours_Å": {"Si159": "N134 1.66, Cl160 2.05, Cl161 2.05, Cl162 2.05", "Cl160": "Si159 2.05"}, "bader_charges_e": {"Si159": 3.08, "Cl160": -0.78}, "gap_eV": {"r²SCAN+rVV10": 3.91, "HSE06-D3(BJ)": 4.47}, "band_edges_from_the_vacuum_eV": {"r²SCAN+rVV10": {"highest_filled": -4.88, "lowest_empty": -0.97}, "HSE06-D3(BJ)": {"highest_filled": -5.48, "lowest_empty": -1.0}}, "dipole_e_Å": 0.24}, {"state": "the arriving gas", "is": "a molecule of NH₂", "stiff_vibrations_per_cm": [1533, 3361, 3453], "bonded_neighbours_Å": {"N163": "H164 1.03, H165 1.03"}, "bader_charges_e": {"N163": -0.67}, "moments_muB": {"molecule": 1.0, "N163": 0.9}, "homo_lumo_gap_eV": {"r²SCAN+rVV10": 3.94, "HSE06-D3(BJ)": 5.17}}, {"state": "the path's start", "is": "a minimum", "energy_eV": -0.34, "lengths_Å": {"Si159–N163": 4.97, "Si159–Cl160": 2.05}, "stiff_vibrations_per_cm": [1527, 2983, 3354, 3446], "bonded_neighbours_Å": {"Si159": "N134 1.66, Cl162 2.05, Cl160 2.05, Cl161 2.05", "Cl160": "Si159 2.05", "N163": "H165 1.03, H164 1.03"}, "bader_charges_e": {"Si159": 3.08, "Cl160": -0.79, "N163": -0.73, "sum over the atoms from the gas": -0.04}, "moments_muB": {"cell": 1.0, "N163": 0.84}, "gap_eV": {"r²SCAN+rVV10": 1.21, "HSE06-D3(BJ)": 2.2}, "dipole_e_Å": 0.16}, {"state": "saddle 1", "is": "a saddle", "energy_eV": 0.01, "lengths_Å": {"Si159–N163": 2.61, "Si159–Cl160": 2.07}, "angles_deg": {"Cl160–Si159–N163": 70}, "imaginary_wavenumber_per_cm": 118, "stiff_vibrations_per_cm": [1531, 3195, 3283, 3447], "bonded_neighbours_Å": {"Si159": "N134 1.67, Cl161 2.06, Cl160 2.07, Cl162 2.09", "Cl160": "Si159 2.07", "N163": "H165 1.02, H164 1.03"}, "bader_charges_e": {"Si159": 3.07, "Cl160": -0.75, "N163": -0.81}, "moments_muB": {"cell": 1.0, "N163": 0.78}, "gap_eV": {"r²SCAN+rVV10": 1.35, "HSE06-D3(BJ)": 2.33}, "dipole_e_Å": 0.23}, {"state": "intermediate 1", "is": "a minimum", "energy_eV": -0.33, "lengths_Å": {"Si159–N163": 1.87, "Si159–Cl160": 2.17}}, {"state": "intermediate 2", "is": "a minimum", "energy_eV": -0.91, "lengths_Å": {"Si159–N163": 1.7, "Si159–Cl160": 2.42}, "stiff_vibrations_per_cm": [1556, 3432, 3576, 3683], "bonded_neighbours_Å": {"Si159": "N163 1.70, N134 1.73, Cl162 2.11, Cl161 2.23, Cl160 2.42", "Cl160": "Si159 2.42", "N163": "H164 1.01, H165 1.01, Si159 1.70"}, "bader_charges_e": {"Si159": 3.09, "Cl160": -0.78, "N163": -1.58}, "moments_muB": {"cell": -1.0}, "gap_eV": {"r²SCAN+rVV10": 0.04, "HSE06-D3(BJ)": 0.22}, "dipole_e_Å": -0.83}, {"state": "saddle 2", "is": "a saddle", "energy_eV": -0.89, "lengths_Å": {"Si159–N163": 1.7, "Si159–Cl160": 2.75}, "angles_deg": {"Cl160–Si159–N163": 78}, "imaginary_wavenumber_per_cm": 85, "stiff_vibrations_per_cm": [1543, 3427, 3558, 3665], "bonded_neighbours_Å": {"Si159": "N163 1.70, N134 1.72, Cl162 2.09, Cl161 2.15", "Cl160": "none", "N163": "H164 1.01, H165 1.01, Si159 1.70"}, "bader_charges_e": {"Si159": 3.1, "Cl160": -0.77, "N163": -1.6}, "moments_muB": {"cell": 1.0}, "gap_eV": {"r²SCAN+rVV10": 0.03, "HSE06-D3(BJ)": 0.21}, "dipole_e_Å": -0.77}, {"state": "the path's end", "is": "a minimum", "energy_eV": -1.25, "lengths_Å": {"Si159–N163": 1.68, "Si159–Cl160": 4.99}, "stiff_vibrations_per_cm": [1573, 3181, 3470, 3630], "bonded_neighbours_Å": {"Si159": "N163 1.68, N134 1.69, Cl161 2.07, Cl162 2.08", "Cl160": "none", "N163": "H165 1.01, H164 1.02, Si159 1.68"}, "bader_charges_e": {"Si159": 3.14, "Cl160": -0.67, "N163": -1.63}, "moments_muB": {"cell": -1.0, "Cl160": -0.19}, "gap_eV": {"r²SCAN+rVV10": 0.06, "HSE06-D3(BJ)": 0.13}, "dipole_e_Å": -0.92}, {"state": "the surface after the step", "is": "a minimum", "lengths_Å": {"Si159–N163": 1.7}, "stiff_vibrations_per_cm": [1322, 1580, 3039, 3512, 3634], "bonded_neighbours_Å": {"Si159": "N134 1.67, N163 1.70, Cl161 2.07, Cl162 2.08", "N163": "H165 1.01, H164 1.01, Si159 1.70"}, "bader_charges_e": {"Si159": 3.13, "N163": -1.58}, "gap_eV": {"r²SCAN+rVV10": 3.9, "HSE06-D3(BJ)": 4.42}, "band_edges_from_the_vacuum_eV": {"r²SCAN+rVV10": {"highest_filled": -4.71, "lowest_empty": -0.81}, "HSE06-D3(BJ)": {"highest_filled": -5.31, "lowest_empty": -0.89}}, "dipole_e_Å": 0.38}, {"state": "the leaving gas", "is": "an atom of Cl", "bonded_neighbours_Å": {"Cl160": "none"}, "bader_charges_e": {"Cl160": 0.0}, "moments_muB": {"molecule": 1.0, "Cl160": 1.0}}]}, "structures": {"about": "Positions in Å of the reacting groups and the atoms that hold them, with the vacuum along +z. The slab is periodic in its plane, so two bonded atoms may be printed a cell apart. The minima and saddles are r²SCAN+rVV10's.", "the path's start": "N134 1.96 8.84 14.37; Si159 1.97 9.01 16.02; Cl160 1.97 7.16 16.91; Cl161 0.36 10.03 16.77; Cl162 3.62 10.00 16.74; N163 -2.39 6.69 16.55; H164 -2.17 5.83 16.04; H165 -1.48 7.01 16.89", "saddle 1": "N134 2.02 8.88 14.41; Si159 2.16 9.11 16.06; Cl160 2.41 7.33 17.09; Cl161 0.95 10.47 17.02; Cl162 4.02 9.97 16.46; N163 -0.09 7.78 16.09; H164 -0.01 6.88 15.60; H165 -0.61 7.59 16.96", "saddle 2": "N134 1.90 8.96 14.52; Si159 2.21 9.19 16.20; Cl160 2.41 6.45 16.25; Cl161 2.03 11.30 16.55; Cl162 4.25 9.10 16.61; N163 1.04 8.76 17.34; H164 1.01 7.81 17.68; H165 0.79 9.45 18.04", "the path's end": "N134 1.96 8.84 14.39; Si159 2.00 8.96 16.07; Cl160 2.23 4.02 16.68; Cl161 0.56 10.22 16.84; Cl162 3.78 9.89 16.62; N163 1.75 7.46 16.77; H164 2.14 6.58 16.44; H165 1.54 7.39 17.75"}, "notes_on_the_results": {"doubts": ["In intermediate 2 the surface's own atoms have moments of 0.9 μB in all, where they had almost none. So an electron has already passed, or a bond has opened, and any value that counts from that state isn't from the unreacted gas."]}, "run_times": ["search for the lowest product with the learned potential PET-MAD and D3(BJ), 2 runs (164 to 165 atoms): 559 to 861 s each on 16 vCPUs (AMD EPYC).", "first guesses at the step's saddles with the learned potential PET-MAD and D3(BJ) (164 atoms): 548 s on 16 vCPUs (Intel Xeon).", "relaxations with a learned potential, and not DFT (162 atoms): 29 s on one shared H100.", "checks of the proposed structures with the learned potential PET-MAD and D3(BJ) (164 atoms): 32 s on 8 vCPUs (Intel Xeon).", "r²SCAN+rVV10 relaxation in our DFT code, with the learned potential PET-MAD choosing the steps, 13 runs (159 to 165 atoms): 33 to 518 s each on 16 vCPUs (AMD EPYC, Intel Xeon).", "r²SCAN+rVV10 single point in our DFT code, with a search for lower electronic states, 19 runs (159 to 165 atoms): 46 to 364 s each on 16 vCPUs (AMD EPYC, AMD EPYC 9755, Intel Xeon).", "r²SCAN+rVV10 relaxation of a molecule in our DFT code, with the learned potential PET-MAD choosing the steps, 3 runs (1 to 5 atoms): 17 to 79 s each on 8 vCPUs (AMD EPYC).", "r²SCAN+rVV10 single point of a molecule in our DFT code, with a search for lower electronic states, 3 runs (1 to 5 atoms): 17 to 112 s each on 8 vCPUs (AMD EPYC).", "search for the step's paths with the learned potential PET-MAD and D3(BJ) (165 atoms): 6,764 s on 16 vCPUs (AMD EPYC).", "r²SCAN+rVV10 search for saddles and their ends in our DFT code, with the learned potential PET-MAD choosing the steps, 2 runs (165 atoms): 3,054 to 3,860 s each on 16 vCPUs (AMD EPYC, Intel Xeon).", "rev-vdW-DF2 single point in our DFT code, with a search for lower electronic states, 2 runs (162 to 164 atoms): 57 to 129 s each on 16 vCPUs (AMD EPYC, Intel Xeon).", "RPBE single point in our DFT code, with a search for lower electronic states, 2 runs (162 to 164 atoms): 29 to 70 s each on 16 vCPUs (AMD EPYC, Intel Xeon).", "HSE06-D3(BJ) single point in our DFT code, with a search for lower electronic states (164 atoms): 13 s on one H100.", "ωB97M-V single point in our DFT code, with a search for lower electronic states (164 atoms): 25 s on one H100.", "rev-vdW-DF2 single point of a molecule in our DFT code, with a search for lower electronic states, 2 runs (1 to 3 atoms): 13 to 89 s each on 8 vCPUs (AMD EPYC).", "RPBE single point of a molecule in our DFT code, with a search for lower electronic states, 2 runs (1 to 3 atoms): 11 to 29 s each on 8 vCPUs (AMD EPYC).", "HSE06-D3(BJ) single point of a molecule in our DFT code, with a search for lower electronic states, 2 runs (1 to 3 atoms): 11 to 28 s each on 8 vCPUs (AMD EPYC).", "HSE06-D3(BJ) single point in our DFT code, with a search for lower electronic states (162 atoms): 15 s on one H200.", "rev-vdW-DF2 single points on 6 structures in our DFT code, with a search for lower electronic states (165 atoms): 518 s on 16 vCPUs (AMD EPYC).", "RPBE single points on 6 structures in our DFT code, with a search for lower electronic states (165 atoms): 386 s on 16 vCPUs (AMD EPYC 9755).", "HSE06-D3(BJ) single points on 6 structures in our DFT code, with a search for lower electronic states (165 atoms): 88 s on one H100.", "r²SCAN+rVV10 force constants by finite differences in our DFT code, 7 runs (162 to 165 atoms): 397 to 2,270 s each on 16 vCPUs (AMD EPYC, AMD EPYC 9755, Intel Xeon).", "r²SCAN+rVV10 force constants by finite differences in our DFT code, 2 runs (1 to 3 atoms): 62 to 75 s each on 8 vCPUs (AMD EPYC).", "single points of a molecule or a capped cluster in HSE06-D3(BJ), ωB97M-V, r²SCAN+rVV10, in a triple-zeta basis, in our DFT code, 6 runs (1 to 10 atoms): 3 to 22 s each on 8 vCPUs (AMD EPYC, AMD EPYC 9755).", "CCSD(T) of a molecule or a capped cluster in a triple-zeta basis, with MP2 in a quadruple-zeta one, in our DFT code, 4 runs (1 to 9 atoms): 4 to 36 s each on 8 vCPUs (AMD EPYC).", "CCSD(T) of a molecule or a capped cluster in a triple-zeta basis, with MP2 in a quadruple-zeta one, in our DFT code, 2 runs (10 atoms): 42 to 72 s each on 16 vCPUs (AMD EPYC, Intel Xeon 6975P-C)."]}